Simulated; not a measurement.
{"formula": "V5MoSi2", "space_group": "P-4m2", "property": "magnetic moments under pressure", "method": {"name": "r²SCAN, from cells of slightly less and more volume with the shape and atoms relaxed, at 0 K", "program": "dft", "known_error": "In our tests of r²SCAN on three strongly magnetic metals, the net moment's fall with pressure was within 12% of the measured one in two of them, but three times too small in YFe₂, and in 29 crystals whose d ln m/d ln V was 1 or more, another meta-GGA found no magnetic order in half, and typically differed by a factor of two in the rest."}, "caution": "The crystal's structure or ground state is in some doubt; see the notes after the results.", "values": {"log_moment_slope_with_log_volume": -0.83, "hydrostatic_bulk_modulus_GPa": 216}, "structure": {"cell": {"a": 4.704, "c": 4.728}, "sites": [["V", "1a", 0, 0, 0], ["V", "4k", 0.2526, 0.5, 0.2516], ["Mo", "1d", 0, 0, 0.5], ["Si", "2g", 0, 0.5, 0.7565]], "relaxed_in": "r²SCAN", "starting_structure": "a calculated one from the Open Quantum Materials Database"}, "ground_state": {"method": "r²SCAN", "program": "dft", "energy_above_hull_meV_per_atom": 2, "magnetic_order": "ferromagnetic", "kind_of_order_is_decided_in_this_method": false}, "notes_on_the_results": {"notes": ["With 2% less and more volume (steps of 0.02 in ln V), and the shape and atoms relaxed, in the same magnetic order, the pressure changes by +4.50 and −4.15 GPa, which is a bulk modulus of 216 GPa. Each 1% of volume changes a by 0.34% and c by 0.32%.", "The integral of the spin density's size, which is 0.09 μB per atom, changes by +1.62% when squeezed and by −1.69% when stretched, so d ln m/d ln V is −0.83. The net moment changes by +0.017 and −0.018 μB per formula unit.", "The remaining notes are on the crystal's structure and ground state.", "The magnetic order is undecided, since the lowest states are too close to rank with confidence. DFT often gives a metal weak moments that the real one lacks, so this one's may not be real."]}, "run_times": {"this_property": ["r²SCAN relaxation in a fixed cell, 7 runs (8 atoms, 864 k-points, spin-polarised): from 27 s (3 steps) to 53 s (5 steps) on 16 vCPUs (AMD EPYC), summing to 3.9 min."]}}